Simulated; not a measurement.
{"formula": "Ca2Au2Pb", "space_group": "P4/mbm", "property": "surface energy and work function", "of": {"face": "(1 1 0)", "terminations": ["half a plane of Ca, with 2 Pb at 0.87 Å beneath it as cut", "half a plane of Ca, with Au at 0.58 Å beneath it as cut"]}, "method": {"name": "r²SCAN on a slab", "program": "dft", "known_error": "In our r²SCAN tests, work functions were 0.2 eV too low on average and up to 0.7 (37 faces of 16 crystals), and five elements' mean surface energies within 21% of measurement; compounds' are untested."}, "notes": ["The surface stress is rough: in our test on one face of a metal, it went from 0.8 to 1.9 N/m with the mesh and the thickness.", "The cut leaves half of one plane on each side, and a face that ends in a whole plane can have very different values.", "The slab's two sides differ, so its energy and stress are their means, and any pair of numbers is in the order of the terminations.", "The slab is bare and stoichiometric. A learned potential (PET-OMat) chose its cut and starting positions, from which r²SCAN relaxed it, with its middle held. A reconstruction may have been missed, and no other thickness was tried.", "The values leave out spin–orbit coupling."], "values": {"mean_surface_energy_J_per_m2": 0.78, "work_function_eV": [3.25, 3.06], "mean_tensile_surface_stress_averaged_over_directions_N_per_m": 1.0, "outer_atoms_move_out_from_slab_middle_A": [{"Ca": -0.33}, {"Ca": -0.2}]}, "structure": {"cell": {"a": 8.086, "c": 3.808}, "sites": [["Ca", "4g", 0.1738, 0.6738, 0], ["Au", "4h", 0.3771, 0.8771, 0.5], ["Pb", "2b", 0, 0, 0.5]], "relaxed_in": "r²SCAN", "starting_structure": "a measured one from the Crystallography Open Database", "slab": {"atoms": 60, "thickness_A": 17.2, "surface_cell": {"a": 7.62, "b": 11.43, "gamma": 90.0}}}, "ground_state": {"method": "r²SCAN", "program": "dft", "energy_above_hull_meV_per_atom": 0, "magnetic_order": "none"}, "notes_on_the_results": {"notes": ["The cut breaks 13.8 Ca–Pb (3.54 Å), 11.5 Ca–Au (3.01 to 3.09 Å) and 9.2 Au–Pb (3.21 Å) bonds per nm², for the two new faces together.", "Another cut of this face gives 0.83 J/m², as the mean of its two sides.", "Another cut of this face gives 0.83 J/m²."]}, "run_times": {"this_property": ["The learned potential PET-OMat, first guess at the structure, which DFT may not use (10 atoms): 9 s on 4 vCPUs (Intel Xeon).", "The learned potential PET-OMat, screening and relaxations of candidate slabs, 3 runs (at most 112 atoms): from 39 s (1 face) to 3.7 min (10 faces) on 16 vCPUs (AMD EPYC), summing to 6.2 min.", "r²SCAN relaxation in a fixed cell (40 atoms, 20 k-points, cell with vacuum, 6 steps): 85 s on 16 vCPUs (Intel Xeon).", "r²SCAN single point (40 atoms, 35 k-points, cell with vacuum): 4 s on one H100 GPU.", "r²SCAN single point (10 atoms, 840 k-points): 1.9 min on 4 vCPUs (Intel Xeon 6975P-C).", "r²SCAN relaxation in a fixed cell, 5 runs (cell with vacuum): from 45 s (20 atoms, 50 k-points, 5 steps) to 2.3 min (60 atoms, 20 k-points, 5 steps) on 16 vCPUs (AMD EPYC), summing to 7.3 min.", "r²SCAN single point, 9 runs: from 14 s (10 atoms, 945 k-points) to 2.0 min (60 atoms, 40 k-points, cell with vacuum) on 16 vCPUs (AMD EPYC), summing to 8.0 min.", "Together these used 6.3 vCPU-hours and 4 s of an H100.", "These runs were for 6 cuts of its faces together."]}}